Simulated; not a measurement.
{"formula": "Ru2HfSn", "space_group": "Fm-3m", "property": "relaxed structure and ground state", "method": {"name": "optB86b-vdW", "program": "VASP 6.6.1", "in_general": "The crystal is relaxed with density functional theory in VASP, a plane-wave PAW code, using optB86b-vdW, a nonlocal van der Waals functional, with spin. DFT starts from a learned potential's guess (PET-MAD or PET-OMat) where that lies near the starting structure, and from the starting structure too where the guess goes far. A few collinear magnetic orders are tried wherever a moment survives, and the relaxation keeps the starting symmetry unless such an order lowers it. All this is at 0 K, for perfectly ordered crystals, without zero-point energy, spin–orbit coupling or a Hubbard U. VASP gives the energies, forces and stresses, and our own optimiser moves the atoms and the cell, with the stress corrected for the finite cutoff."}, "structure": {"cell": {"a": 6.402}, "sites": [["Ru", "8c", 0.25, 0.25, 0.25], ["Hf", "4a", 0, 0, 0], ["Sn", "4b", 0.5, 0.5, 0.5]], "relaxed_in": "optB86b-vdW", "starting_structure": "a calculated one from the Materials Project", "before_relaxation": {"space_group": "Fm-3m", "cell": {"a": 6.402}, "sites": [["Ru", "8c", 0.25, 0.25, 0.25], ["Hf", "4a", 0, 0, 0], ["Sn", "4b", 0.5, 0.5, 0.5]]}}, "values": {"volume_Å3_per_atom": 16.4, "density_g_per_cm3": 12.64, "formation_energy_eV_per_atom": -0.616, "band_gap_eV": 0.0, "magnetic_order": "none"}, "notes_on_the_results": {"notes": ["Relaxed Ru₂HfSn: space group Fm-3m, 4 atoms in the primitive cell, 16.40 Å³ per atom, 12.64 g/cm³", "Neighbours: Ru has 4 Hf at 2.77 Å, 4 Sn at 2.77 Å and 6 Ru at 3.20 Å. Hf has 8 Ru at 2.77 Å and 6 Sn at 3.20 Å. Sn has 8 Ru at 2.77 Å and 6 Hf at 3.20 Å.", "Formation energy: −0.616 eV per atom, from hcp Ru (space group P6_3/mmc), hcp Hf (space group P6_3/mmc) and white Sn (space group I4_1/amd; optB86b-vdW puts this form 23 meV per atom lower than grey Sn).", "Magnetism: no moments. No lower state came from starting with parallel spins.", "Band gap (optB86b-vdW): none, as the valence and conduction bands overlap, by at least 0.26 eV. The density of states at the Fermi level, averaged over about 0.1 eV, is 0.06 per eV per atom."]}, "run_times": {"this_calculation": ["The learned potential PET-MAD, first guess at the structure, which DFT may not use (4 atoms): 13 s on 4 vCPUs (AMD EPYC).", "VASP, optB86b-vdW single point, 3 runs (4 atoms, light settings): from 20 s (4×4×4 k-mesh, spin-polarised) to 42 s (7×7×7 k-mesh, spin-polarised) on 16 vCPUs, summing to 85 s.", "The learned potential PET-OMat, finite-difference Hessian to precondition DFT's relaxation, 2 runs (4 atoms): 9 to 11 s each on 4 vCPUs (AMD EPYC).", "VASP, optB86b-vdW relaxation, 2 runs (4 atoms, 3 steps): 65 s (7×7×7 k-mesh) and 2.3 min (12×12×12 k-mesh) on 16 vCPUs (AMD EPYC).", "VASP, optB86b-vdW single point with band energies (4 atoms, 9×9×9 k-mesh, bands at 259 k-points): 76 s on 16 vCPUs (Intel Xeon).", "Together these used 99 vCPU-minutes."]}}